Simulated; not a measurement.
{"property": "XPS core-level shifts at a defect", "host": "fluorite CaF₂", "formula": "CaF2", "space_group": "Fm-3m", "defect": "Na on a site of Ca next to Y on a site of Ca", "symbol": "Na_Ca–Y_Ca(0)", "charge": 0, "series": ["Core-level shifts of Y in fluorite CaF₂", "Core-level shifts of Na in fluorite CaF₂", "Core-level shifts of the host's atoms around a guest on a site of Ca next to Y on a site of Ca in fluorite CaF₂"], "method": "Every value is calculated by DFT, and not measured, in the plane-wave PAW program VASP 6.6.1. The cell has 120 sites, on a lattice from r²SCAN in our DFT code, with one mean-value k-point, a cutoff of 410 eV, a finer grid for the density than usual and the PAW files Ca_sv, F, Na_pv and Y_sv. The start is the lowest state of this charge in an earlier search of many sites, shapes and spins, in r²SCAN and HSE06. Its relaxation is in the meta-GGA r²SCAN, as a closed shell. That state's bonds, charges and core levels are used to choose at most three atoms, within 5.5 Å of the defect. On that structure, r²SCAN, the screened hybrid HSE06 and the GGA PBEsol give each one's binding energy as the difference of two total energies (ΔSCF), without and with a whole core hole. Its electron leaves the cell, the valence electrons relax, and the atoms and the other core electrons are held. The hole has no spin, and there is no spin–orbit coupling. Such an energy holds a constant of the PAW file, so only its shift is given, from a reference in the same supercell. Our own code aligns each cell with the perfect one by its far atoms' core levels, and takes out the potential of a charged defect's images, as Kumagai and Oba's point charges (Phys. Rev. B 89, 195205) in the crystal's calculated static permittivity. Bader charges are from critic2, with the smooth valence density summed in the whole density's basins, so they can differ from all-electron ones. The warm-ups start from neutral atoms' density, which in a charged cell draws a harmless warning from VASP's mixer (BRMIX).", "definitions": "A positive shift is to a higher binding energy. It's that between two peaks of one sample, with one Fermi level, in the limit of few defects. A defect that moves the Fermi level also moves all the peaks together, which isn't counted. A charged defect's own potential is counted, with no screening by free carriers or by a nearby defect of the other sign. The initial-state part is from the Kohn–Sham core level in the ground state, and the screening part is the rest, which is negative where the electrons screen the hole better than at the reference. The final state is the one that an SCF with a closed shell reached, and there are no satellites, widths or intensities. Few atoms lie beside a dilute defect, so a shift doesn't show that its peak could be seen. A small v is a vacancy.", "lab_check": "This method missed its lab check, whose mark was a mean miss of 25%. On 36 shifts of a host's atom with one or two known bonds changed, r²SCAN's mean miss was 0.63 eV, or 56% of the measured shifts' mean size (59% in HSE06 and 52% in PBEsol). Of the 34 that were measured at 0.3 eV or more, it gave 33 the right sign and 1 almost no shift, but it gave the smaller shift of Si–H in silicon the wrong sign. All are lines of O, C, Si, Ge or As, so no metal's line was checked, and none was measured at a lone defect in a bulk crystal. They are of the same bond at a surface, at an interface or in a film, where its strain, screening and charge differ. Our shift was too large in 13 of the 14 where our defect was charged (mostly O–H), and too small in 15 of the 22 where it was neutral. On 6 shifts between two forms of a guest, mostly in heavily doped or implanted samples, r²SCAN's mean miss was 2.55 eV (89%), with every sign right. Most of that miss is from two shifts in SiO₂ between forms of opposite charge, which it made about 2.5 times too large.", "known_error": "In our tests in r²SCAN, a cell about twice as large moved 35 shifts at 16 charged defects by a mean 0.02 eV (1.5% of their mean size) and at most 0.08, and 12 shifts at 6 neutral ones by a mean 0.04 eV (6%) and at most 0.15, at a deep defect in silicon. A cutoff of 600 eV with harder PAW files for the light elements moved 20 shifts by a mean 0.01 eV (0.7%). Like atoms' core levels in the perfect cells differ by up to 0.04 eV, and mostly by under 0.01, so a shift of under 0.1 eV means little. Searching 61 defects again, with three times the random moves, found a lower state at 7 of their 183 stable charges (4%).", "lines": [{"line": "Y 3d", "atom": "Y1", "which": "the defect's own Y", "neighbours_in_r²SCAN": "8 F at 2.22 to 2.30 Å", "Bader_charge_in_r²SCAN_e": 2.4, "against": "the line of Y_Ca(+1) in the same crystal", "shift_eV": {"r²SCAN": -0.58, "HSE06": -0.58, "PBEsol": -0.56}, "agreement_between_methods": "The three methods agree on the sign. They span 0.02 eV, or 3% of their mean size.", "parts_in_r²SCAN_eV": {"initial_state": -0.58, "screening": 0.0}, "alignment_and_images_included_in_r²SCAN_eV": -0.53, "reference_sites_in_r²SCAN": [{"neighbours": "8 F at 2.27 to 2.28 Å", "Bader_charge_e": 2.41}]}, {"line": "Na 1s", "atom": "Na2", "which": "the defect's own Na", "neighbours_in_r²SCAN": "8 F at 2.37 to 2.52 Å", "Bader_charge_in_r²SCAN_e": 0.91, "against": "the line of Na_Ca(-1) in the same crystal", "shift_eV": {"r²SCAN": 0.5, "HSE06": 0.51, "PBEsol": 0.49}, "agreement_between_methods": "The three methods agree on the sign. They span 0.02 eV, or 4% of their mean size.", "parts_in_r²SCAN_eV": {"initial_state": 0.51, "screening": -0.01}, "alignment_and_images_included_in_r²SCAN_eV": 0.5, "reference_sites_in_r²SCAN": [{"neighbours": "8 F at 2.42 to 2.43 Å", "Bader_charge_e": 0.91}]}, {"line": "F 1s", "atom": "F4", "which": "the F whose bonds the defect changes most, or one of several such, which is on or near a site of its own, 2.2 Å from the nearest part of the defect", "neighbours_in_r²SCAN": "1 Y at 2.23 Å, 2 Ca at 2.36 to 2.37 Å and 1 Na at 2.52 Å", "Bader_charge_in_r²SCAN_e": -0.83, "against": "the line of F in the perfect crystal", "shift_eV": {"r²SCAN": 0.2, "HSE06": 0.2, "PBEsol": 0.19}, "agreement_between_methods": "The three methods agree on the sign. They span 0.01 eV, or 5% of their mean size.", "parts_in_r²SCAN_eV": {"initial_state": 0.23, "screening": -0.03}, "alignment_and_images_included_in_r²SCAN_eV": -0.04, "reference_sites_in_r²SCAN": [{"neighbours": "4 Ca at 2.35 Å", "Bader_charge_e": -0.85}]}], "structure_in_r²SCAN": {"shape": "One Y lies on an 8-fold site of Ca, with 8 F at 2.22 to 2.30 Å. One Na lies on an 8-fold site of Ca, with 8 F at 2.37 to 2.52 Å. Those two atoms are 3.89 Å apart.", "largest_force_eV_per_Å": 0.02, "triplet_above_the_closed_shell_at_this_structure_and_k_point_eV": 8.26, "nearest_and_most_shifted_atoms": {"columns": "atom, x, y and z (Å from the defect's middle), Bader charge (e), and initial-state shift (eV; F 1s, Na 1s and Y 3d) from its own site in the perfect crystal, or for one of the defect's own atoms from its reference", "rows": ["Y1 1.373 -0.001 -1.376 +2.40 -0.58", "Na2 -1.373 0.001 1.376 +0.91 +0.51", "F3 0.125 1.351 -0.128 -0.83 +0.23", "F4 0.126 -1.360 -0.131 -0.83 +0.23", "F5 2.736 -1.311 -0.082 -0.84 +0.53", "F6 0.079 1.309 -2.742 -0.84 +0.53", "F7 2.738 1.309 -0.081 -0.84 +0.53", "F8 0.082 -1.311 -2.744 -0.84 +0.53", "F9 2.709 -1.314 -2.713 -0.84 +0.55", "F10 2.707 1.320 -2.709 -0.84 +0.55", "F11 -2.734 1.403 2.726 -0.84 -0.51", "F12 -2.736 -1.397 2.733 -0.84 -0.52", "F13 0.070 1.401 2.692 -0.84 -0.46", "F14 0.071 -1.401 2.691 -0.84 -0.45", "F15 -2.695 -1.404 -0.072 -0.84 -0.46", "F16 -2.703 1.403 -0.072 -0.84 -0.46"]}, "references": {"Na_Ca(-1)": "One Na lies on an 8-fold site of Ca, with 8 F at 2.42 to 2.43 Å.", "Y_Ca(+1)": "One Y lies on an 8-fold site of Ca, with 8 F at 2.27 to 2.28 Å."}, "primitive_cell_Å": ["2.7193 -2.7193 0.0000", "-2.7193 0.0000 -2.7193", "2.7193 2.7193 0.0000"], "supercell_matrix": [[-4, -3, -1], [-2, 2, 1], [-2, -3, -4]], "nearest_image_Å": 12.8}, "run_times": ["r²SCAN relaxation in VASP, with core levels and a triplet's single point, 3 runs (120 atoms): 339 to 1,519 s each on 16 vCPUs (AMD EPYC, Intel Xeon).", "r²SCAN relaxation of the perfect cell in VASP, with core levels (120 atoms): 323 s on 16 vCPUs (Intel Xeon).", "r²SCAN single point in VASP, and its Bader charges in critic2, 4 runs (120 atoms): 304 to 400 s each on 16 vCPUs (AMD EPYC, Intel Xeon).", "r²SCAN single points without a core hole and with each, in VASP, from a semilocal warm-up, 4 runs (120 atoms): 363 to 899 s each on 16 vCPUs (AMD EPYC, Intel Xeon).", "HSE06 single point without a core hole, in VASP, from a semilocal warm-up, 4 runs (120 atoms): 789 to 1,112 s each on 16 vCPUs (AMD EPYC).", "HSE06 single point with a core hole, in VASP, from a semilocal warm-up, 6 runs (120 atoms): 612 to 1,264 s each on 16 vCPUs (AMD EPYC, Intel Xeon).", "PBEsol single points without a core hole and with each, in VASP, from a semilocal warm-up, 4 runs (120 atoms): 136 to 610 s each on 16 vCPUs (AMD EPYC, Intel Xeon).", "PBEsol single point without a core hole, in VASP, from a semilocal warm-up (120 atoms): 75 s on 16 vCPUs (AMD EPYC)."]}